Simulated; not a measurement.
{"formula": "KGaSnS4", "space_group": "P-1", "property": "electric field gradients and quadrupole couplings", "method": {"name": "r²SCAN+rVV10", "program": "dft", "known_error": "In our tests on 74 crystals, 83 quadrupole couplings of various elements lay typically 10% from the measured ones, and within 25% four times in five, though small ones can be far off."}, "notes": ["The gradients are for atoms at rest. Vzz is the tensor's principal value of largest size. A coupling is the size of eQVzz/h, for the isotope's tabulated quadrupole moment Q (Stone, IAEA, INDC(NDS)-0833, 2021). A site's number counts its element's sites in the structure's order.", "Spin–orbit coupling is left out, which can move the gradients at and beside Sn. In our tests it moved some heavy elements' by next to nothing, and Bi's in Bi₂Se₃ by over half.", "The remaining notes are on the crystal's structure and ground state.", "The gap in r²SCAN+rVV10 is typically 20 to 30% too narrow, by our tests."], "caution": "Some of these results are doubtful; see the notes after them.", "values": {"sites": {"K1": {"Vzz_1e21_V_per_m2": 1.3, "asymmetry": 0.8, "isotope": "39K", "quadrupole_coupling_size_MHz": 1.89, "highest_NQR_line_MHz": 1.04}, "K2": {"Vzz_1e21_V_per_m2": 1.37, "asymmetry": 0.39, "isotope": "39K", "quadrupole_coupling_size_MHz": 1.99, "highest_NQR_line_MHz": 1.02}, "Ga1": {"Vzz_1e21_V_per_m2": -1.9, "asymmetry": 0.74, "Vzz_axis": "at 15° to its shortest bond (to S)", "isotope": "69Ga", "quadrupole_coupling_size_MHz": 7.87, "highest_NQR_line_MHz": 4.28}, "Ga2": {"Vzz_1e21_V_per_m2": 3.82, "asymmetry": 0.45, "Vzz_axis": "towards a neighbouring S", "isotope": "69Ga", "quadrupole_coupling_size_MHz": 15.8, "highest_NQR_line_MHz": 8.16}, "Sn1": {"Vzz_1e21_V_per_m2": 13.5, "asymmetry": 0.47}, "Sn2": {"Vzz_1e21_V_per_m2": 9.13, "asymmetry": 0.32}, "S1": {"Vzz_1e21_V_per_m2": -13.6, "asymmetry": 0.73, "isotope": "33S", "quadrupole_coupling_size_MHz": 22.8, "highest_NQR_line_MHz": 12.4}, "S2": {"Vzz_1e21_V_per_m2": -12.7, "asymmetry": 0.65, "isotope": "33S", "quadrupole_coupling_size_MHz": 21.4, "highest_NQR_line_MHz": 11.4}, "S3": {"Vzz_1e21_V_per_m2": -14.3, "asymmetry": 0.86, "isotope": "33S", "quadrupole_coupling_size_MHz": 24.0, "highest_NQR_line_MHz": 13.4}, "S4": {"Vzz_1e21_V_per_m2": -11.2, "asymmetry": 0.41, "isotope": "33S", "quadrupole_coupling_size_MHz": 18.8, "highest_NQR_line_MHz": 9.67}, "S5": {"Vzz_1e21_V_per_m2": -9.19, "asymmetry": 0.79, "isotope": "33S", "quadrupole_coupling_size_MHz": 15.4, "highest_NQR_line_MHz": 8.46}, "S6": {"Vzz_1e21_V_per_m2": -12.5, "asymmetry": 0.98, "isotope": "33S", "quadrupole_coupling_size_MHz": 21.0, "highest_NQR_line_MHz": 12.0}, "S7": {"Vzz_1e21_V_per_m2": -13.9, "asymmetry": 0.56, "isotope": "33S", "quadrupole_coupling_size_MHz": 23.4, "highest_NQR_line_MHz": 12.3}, "S8": {"Vzz_1e21_V_per_m2": -14.3, "asymmetry": 0.76, "isotope": "33S", "quadrupole_coupling_size_MHz": 24.0, "highest_NQR_line_MHz": 13.1}}}, "structure": {"cell": {"a": 7.075, "b": 7.9, "c": 14.989, "alpha": 84.35, "beta": 88.48, "gamma": 65.06}, "sites": [["K", "2i", 0.0792, 0.2853, 0.1424], ["K", "2i", 0.3378, 0.3207, 0.4835], ["Ga", "2i", 0.0085, 0.7345, 0.2372], ["Ga", "2i", 0.485, 0.2473, 0.7354], ["Sn", "2i", 0.0719, 0.996, 0.3914], ["Sn", "2i", 0.3596, 0.6724, 0.0604], ["S", "2i", 0.0011, 0.7363, 0.083], ["S", "2i", 0.1064, 0.752, 0.5108], ["S", "2i", 0.1451, 0.958, 0.7338], ["S", "2i", 0.152, 0.4372, 0.6969], ["S", "2i", 0.3348, 0.5781, 0.2973], ["S", "2i", 0.3979, 0.0049, 0.3532], ["S", "2i", 0.4243, 0.6609, 0.9004], ["S", "2i", 0.4682, 0.8865, 0.1203]], "relaxed_in": "r²SCAN+rVV10", "starting_structure": "a calculated one from the Open Quantum Materials Database"}, "ground_state": {"method": "r²SCAN+rVV10", "program": "dft", "energy_above_hull_meV_per_atom": 31, "magnetic_order": "none"}, "notes_on_the_results": {"notes": ["By Löwdin's projections, Ga1's p orbital along the axis of Vzz holds 0.58 electrons, and the two across it 0.57 each on average; Ga2's p orbital along the axis of Vzz holds 0.56 electrons, and the two across it 0.58 each on average. These counts move charge from anions to cations, so they compare only between sites with like neighbours, and to about 0.03 electron. In our tests an imbalance of under 0.2 electron followed the gradient poorly.", "Where the asymmetry is near 1, Vzz's sign and axis say little."]}, "run_times": {"this_property": ["r²SCAN+rVV10 single point with electric field gradients (28 atoms, 60 k-points): 13 s on 16 vCPUs (AMD EPYC).", "r²SCAN+rVV10 single point (28 atoms, 60 k-points): 41 s on 16 vCPUs (Intel Xeon).", "Together these used 14 vCPU-minutes."]}}